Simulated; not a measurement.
{"formula": "Fe2PdBr8", "space_group": "C2/m", "property": "orbital make-up of the electronic states", "method": {"name": "r²SCAN+U+rVV10 (U = 2.5 eV on Fe), with Löwdin's projections of the states", "program": "our DFT code", "known_error": "In our tests on eleven compounds of Cr to Ni, VASP's U, which acts on other orbitals than our DFT code's, gave the d states 1 to 9 points more of the valence edge, in one made the lowest empty state another band's, and moved the d states' centre up by up to 0.4 eV and the anion's p down by up to 0.6 in the five where those were compared, while another choice of orbitals often changes a share by 10 to 60% of itself."}, "notes": ["Our DFT code projects the states on free atoms' orbitals, made orthogonal by Löwdin's method, and our own script averages over energy, so counts and shares are approximate.", "A shell's centre is the mean energy of the middle 80% of its filled states, over all its element's atoms, and its marks are the means around their 10% and 90% points. Its count includes its share of the bonds, so a formally empty shell has one too.", "Energies are from the valence-band top, and states are counted down to −12 eV, or −17 for Br 4p. A shell may have gaps between its marks, so its centre is a mean and needn't be a level. Weight in a distant band can pull a mark far out, and the centre too.", "The U lowers the filled states of the shell that it acts on and raises the empty ones, so these figures depend on its size.", "The shares of the highest filled and the lowest empty state are means over any states that are degenerate with them. Those within 0.3 eV can differ, since a flatter band nearby can outweigh that state.", "The rest of the states lies in shells that aren't named, such as most elements' outer s, or in no orbital, as between the atoms. Most metals' empty p shells aren't projected on, so their neighbours' counts and shares take in part of that weight.", "These states are calculated without spin–orbit coupling, which would split Br 4p.", "The remaining notes are on the crystal's structure and ground state.", "In our tests on five chlorides and bromides, the gap in r²SCAN with a U was up to 1.5 eV too narrow.", "r²SCAN+U+rVV10 can choose the wrong magnetic order, or give one to a crystal that really has none."], "caution": "The crystal's structure or ground state is in some doubt; see the notes after the results.", "values": {"filled_shells": {"Fe 3d": {"electrons_per_atom": 6.0, "centre_eV": -5.74, "lower_mark_eV": -6.5, "upper_mark_eV": -1.7}, "Pd 4d": {"electrons_per_atom": 8.9, "centre_eV": -1.78, "lower_mark_eV": -4.4, "upper_mark_eV": -0.2}, "Br 4p": {"electrons_per_atom": 5.4, "centre_eV": -2.07, "lower_mark_eV": -4.1, "upper_mark_eV": -0.6}}, "shares_within_0.3_eV_of_the_valence_band_top_percent": {"Br 4p": 48, "Pd 4d": 45, "Fe 3d": 4, "the rest": 4}, "shares_within_0.3_eV_of_the_conduction_band_bottom_percent": {"Br 4p": 52, "Pd 4d": 35, "Fe 3d": 10, "the rest": 3}, "shares_of_the_highest_filled_state_percent": {"Br 4p": 50, "Pd 4d": 44, "Fe 3d": 4, "the rest": 3}, "shares_of_the_lowest_empty_state_percent": {"Br 4p": 50, "Pd 4d": 32, "Fe 3d": 15, "the rest": 3}}, "structure": {"cell": {"a": 12.545, "b": 7.699, "c": 7.008, "beta": 94.34}, "sites": [["Fe", "4i", 0.2051, 0, 0.3345], ["Pd", "2a", 0, 0, 0], ["Br", "4i", 0.1573, 0, 0.6469], ["Br", "4i", 0.3863, 0, 0.3158], ["Br", "8j", 0.1164, 0.2298, 0.1468]], "relaxed_in": "r²SCAN+U+rVV10 (U = 2.5 eV on Fe)", "starting_structure": "a calculated one from the Alexandria database"}, "ground_state": {"method": "r²SCAN+U+rVV10", "program": "our DFT code", "energy_above_hull_meV_per_atom": 67, "magnetic_order": "antiferromagnetic"}, "notes_on_the_results": {"notes": ["The remaining notes are on the crystal's structure and ground state.", "The crystal's relaxation moved far from the starting structure."]}, "run_times": {"this_property": ["Our DFT code, r²SCAN+U+rVV10 single point with density of states (22 atoms, 4×4×4 k-mesh, 9×9×9 k-mesh for the density of states, spin-polarised): 2.8 min on 16 vCPUs (AMD EPYC)."]}}